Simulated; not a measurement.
{"material": "A free film of β (C2/m) Ga2O3 with (010) faces, 10 layers of cations thick, at its crystal's own lattice, with 10 × (H2O taken up) on each face of the cell", "series": ["A free film of β (C2/m) Ga2O3 with (010) faces, 10 layers of cations thick, at its crystal's own lattice, with both faces ended alike. What changes is the ending.", "A free film of β (C2/m) Ga2O3 with (010) faces, 10 layers of cations thick, at its crystal's own lattice, with n × (H2O taken up) on each face of the cell. What changes is the number n."], "method": "Plane-wave PAW DFT in VASP 6.6.1, with static nuclei and a 600 eV cutoff, on a neutral periodic film of Ga40O80H40 with 14 Å of vacuum and a dipole correction. It was cut from the crystal's r²SCAN+rVV10 structure (indexed on a cell of 12.246, 3.042 and 5.813 Å at 90.0°, 103.8° and 90.0°), with a face of 5.813 × 12.242 Å at 76.3°. Energies are on a 3×1 k-mesh that is shifted off Γ. There is no vibrational energy, substrate or electrode. The learned potential PET-MAD, with an electrostatic term of ours, relaxed 2216 arrangements of a face on 4 cuts of the crystal, with the inside held, and then 112 whole films. With its steps, r²SCAN+rVV10 relaxed 10 structures, and this is the lowest that keeps the phase. The others ended +0.02, +0.15, +0.17, +0.17, +0.20, +0.25, +0.37, +0.40 and +0.55 eV from it. No larger cell was searched, and no other phase unless the film fell into it. Every atom was free, with no symmetry. The other functionals' values are single points on that structure and on its crystal's. By our own marks, a film keeps its phase if at most a twentieth of its middle layers' bonds break, as few are new, and as vectors they lie within 0.35 Å of the crystal's on average. A bond that moves by over 1.2 Å counts as broken.", "known_errors": ["r²SCAN+rVV10's adsorption energies of water, with no vibrations, against 10 heats measured on oxides' powders: 39% off on average (our mark is 25%), and 10 are too large in size; the changes between them are 59% off (mark 50%), and 26 of 33 go the right way. This missed our marks.", "r²SCAN+rVV10's adsorption energies of water and ammonia, with no vibrations, against 6 from thermal desorption off single faces of TiO2 and MgO: 24% off on average (our mark is 25%), and 5 are too large in size; the changes between them are 40% off (mark 50%), and 6 of 6 go the right way. This met our marks.", "r²SCAN+rVV10's surface energies with water, against 7 measured on powders: 62% off on average (our mark is 25%), and 0 are too large in size; the changes between them are 92% off (mark 50%), and 13 of 17 go the right way. This missed our marks.", "The crystals' ionisation energies in HSE06, one-shot or self-consistent, against 9 from photoemission on oxides and GaN: 7% off on average (our mark is 10%), and 3 are too large in size; the changes between them are 71% off (mark 50%), and 24 of 27 go the right way. This missed our marks.", "A search with twice the effort, from another seed, found a lower form, by over 0.02 J/m², in 3 of 34 films with an ending or moved ions that keep their phase. The largest gain was 0.09 J/m², or 8% of their mean surface energy.", "The records give the forms so found, but a film with no such start may have missed as much.", "With hydrogen on the faces, the levels depend on which of several nearly tied arrangements is lowest. In 33 of our first 94 watered films with several forms, those within 0.1 eV of each other differed by over 0.5 eV in the vacuum's step, and by up to 1.9 eV, or 30% of an ionisation energy.", "In PBEsol, Quantum ESPRESSO's energies for each area differ from VASP's by 1.1% on average, in 82 of our bare films.", "On average over the 11 of our bare Ga2O3 films that had both, one-shot HSE06 differs from self-consistent HSE06 by 0.3% in the energy for each area, +0.09 eV (+1.2%) in the ionisation energy and +0.02 eV (+0.5%) in the gap."], "doubts": ["It was cut through a plane of cations, which left at least one face grooved or stepped, with its outer plane only partly filled. Its layers here are equal groups of cations in order of their heights as cut, and one may span two planes.", "Some of these results are doubtful; see the notes after them."], "thickness_at_the_crystal's_density_nm": 1.52, "r²SCAN+rVV10_phase": "Of the 120 bonds that its middle has as cut, it has broken 0, and it has made 0 new. As vectors they lie 0.02 Å from the crystal's. The coordination there is 4.9. So it keeps its phase.", "energies": {"about": "The film's energy over that of its crystal and the gases, for the area of its two faces, so it's their mean. The cell takes up 20 H2O, as free molecules at 0 K.", "surface_energy_J_per_m2": {"r²SCAN+rVV10": -1.083, "r²SCAN": -1.0, "PBEsol": -1.113, "LDA": -1.755}, "the_compound's_usual_phase": "β (C2/m)", "the_film's_energy_over_that_phase's_crystal_and_the_gases_meV_per_cation": {"r²SCAN+rVV10": -233.7, "r²SCAN": -215.8, "PBEsol": -240.2, "LDA": -378.7}, "coverage": "14.46 × (H2O taken up) per nm²", "energy_of_the_change_from_the_bare_film_eV": {"for": "each (H2O taken up)", "r²SCAN+rVV10": -1.236, "r²SCAN": -1.091, "PBEsol": -1.068, "LDA": -1.456, "methods_agree_on_the_sign": "yes"}}, "r²SCAN+rVV10_stress": {"about": "The film's stress beyond its crystal's, as the mean of its two faces. It's positive where a face would shrink, and x is along the cell's first axis.", "surface_stress_N_per_m": {"xx": -0.86, "yy": -0.86, "xy": 0.13}}, "levels_eV": {"the_top's_vacuum_over_the_bottom's": {"r²SCAN+rVV10": -0.41, "r²SCAN": -0.4, "PBEsol": -0.38, "LDA": -0.38}}, "r²SCAN+rVV10_structure": {"about": "Coordinations are Hoppe's effective ones, with their weighted bond lengths. An anion's charge is Bader's, with its hydrogens'. A face's anions are those down to 1.2 Å under its outer layer of cations.", "space_group_within_0.05_A": "P1", "its_cut_leaves_two_like_faces": false, "the_crystal": {"coordination": 4.9, "bond_A": 1.931, "bader_charge_e": 1.95, "anions": ["4 O on 3 cations at 1.89 Å, -1.30 e", "2 O on 4 cations at 2.01 Å, -1.30 e"]}, "layers_of_cations_from_the_top": {"coordination": [4.0, 4.9, 5.0, 4.9, 4.9, 4.9, 4.9, 4.9, 4.9, 5.8], "bond_A": [1.841, 1.926, 1.926, 1.928, 1.93, 1.93, 1.93, 1.93, 1.93, 1.979], "bader_charge_e": [1.92, 1.97, 1.96, 1.96, 1.95, 1.95, 1.95, 1.96, 1.96, 2.0]}, "each_face's_anions_and_any_foreign_ones_inside": {"top": ["4 O on 3 cations at 1.90 Å, -1.30 e", "4 OH on 1 cation at 1.83 Å, -0.65 e", "6 OH on 2 cations at 1.93 Å, -0.67 e", "5 OH2 on 0 cations, +0.00 e"], "bottom": ["2 O on 3 cations at 1.91 Å, -1.30 e", "2 O on 4 cations at 2.01 Å, -1.31 e", "4 OH on 1 cation at 1.90 Å, -0.68 e", "6 OH on 2 cations at 1.95 Å, -0.66 e", "3 OH2 on 0 cations, -0.01 e", "2 OH2 on 1 cation at 2.01 Å, +0.02 e"]}, "cell_A": [[5.813, 0.0, 0.0], [2.898, 11.894, 0.0], [0.0, 0.0, 37.0]], "fractional_positions": {"H": "0.9992 0.8928 0.8114; 0.1287 0.9107 0.7755; 0.5279 0.1751 0.7689; 0.5727 0.2928 0.7675; 0.1225 0.7145 0.7670; 0.0782 0.3065 0.7636; 0.7999 0.9752 0.7607; 0.4069 0.0000 0.7540; 0.5708 0.6668 0.7522; 0.1999 0.6110 0.7401; 0.8743 0.3751 0.7380; 0.7641 0.5978 0.7276; 0.9493 0.2106 0.7201; 0.3671 0.2149 0.7185; 0.0957 0.7776 0.7162; 0.6547 0.7711 0.7154; 0.5695 0.4825 0.7086; 0.2130 0.4358 0.6993; 0.4708 0.7078 0.6759; 0.5369 0.2848 0.6740; 0.8473 0.0374 0.3145; 0.3719 0.9582 0.3135; 0.5548 0.1384 0.3015; 0.2154 0.8111 0.2959; 0.9449 0.4920 0.2811; 0.5966 0.8750 0.2735; 0.9982 0.1014 0.2734; 0.7700 0.2484 0.2708; 0.3177 0.5500 0.2707; 0.9788 0.7368 0.2618; 0.0616 0.9282 0.2587; 0.7228 0.3741 0.2567; 0.4992 0.0603 0.2556; 0.1678 0.2696 0.2379; 0.9672 0.6276 0.2364; 0.7137 0.9969 0.2329; 0.4554 0.6451 0.2314; 0.2125 0.9787 0.2309; 0.1178 0.4475 0.2236; 0.0157 0.5150 0.1886", "O": "0.0117 0.8719 0.7864; 0.4451 0.2543 0.7666; 0.9262 0.3061 0.7529; 0.6780 0.0350 0.7497; 0.2364 0.6807 0.7486; 0.2573 0.9802 0.7479; 0.7287 0.6654 0.7430; 0.7427 0.4698 0.7062; 0.2518 0.5077 0.7030; 0.0630 0.8396 0.6985; 0.9342 0.1651 0.6983; 0.4190 0.1749 0.6960; 0.5906 0.8273 0.6959; 0.7472 0.9998 0.6607; 0.2581 0.0018 0.6604; 0.1088 0.3279 0.6572; 0.4306 0.6635 0.6561; 0.8943 0.6745 0.6561; 0.5723 0.3309 0.6542; 0.7565 0.4962 0.6189; 0.2436 0.5032 0.6181; 0.9482 0.1614 0.6181; 0.0517 0.8403 0.6179; 0.3920 0.1716 0.6179; 0.6059 0.8288 0.6178; 0.7384 0.0046 0.5772; 0.4496 0.6650 0.5772; 0.2600 0.9967 0.5770; 0.5499 0.3348 0.5767; 0.1047 0.3264 0.5766; 0.8930 0.6742 0.5765; 0.7586 0.4963 0.5363; 0.2398 0.5043 0.5361; 0.6114 0.8274 0.5358; 0.0567 0.8349 0.5358; 0.3863 0.1734 0.5358; 0.9411 0.1660 0.5357; 0.7396 0.0041 0.4949; 0.4433 0.6661 0.4949; 0.2583 0.9968 0.4949; 0.8889 0.6733 0.4948; 0.5552 0.3345 0.4947; 0.1093 0.3274 0.4947; 0.7581 0.4966 0.4539; 0.6096 0.8276 0.4539; 0.2404 0.5039 0.4538; 0.0548 0.8350 0.4537; 0.3885 0.1730 0.4537; 0.9434 0.1656 0.4535; 0.8879 0.6731 0.4130; 0.4426 0.6661 0.4128; 0.1099 0.3272 0.4127; 0.5556 0.3344 0.4127; 0.2579 0.9958 0.4125; 0.7391 0.0047 0.4124; 0.6113 0.8270 0.3720; 0.0550 0.8327 0.3718; 0.7577 0.4961 0.3717; 0.3893 0.1749 0.3716; 0.2361 0.5043 0.3716; 0.9478 0.1653 0.3712; 0.2601 0.9973 0.3316; 0.4429 0.6632 0.3311; 0.8872 0.6722 0.3309; 0.5530 0.3382 0.3308; 0.7454 0.0046 0.3305; 0.1081 0.3283 0.3300; 0.5800 0.8335 0.2957; 0.9230 0.1519 0.2930; 0.3975 0.1692 0.2919; 0.0493 0.8332 0.2898; 0.7803 0.5008 0.2889; 0.2492 0.5020 0.2887; 0.6486 0.3106 0.2577; 0.4047 0.6521 0.2562; 0.8738 0.6907 0.2514; 0.1402 0.3417 0.2495; 0.5572 0.9926 0.2411; 0.0551 0.9908 0.2411; 0.0961 0.5221 0.2108", "Ga": "0.7175 0.0761 0.7034; 0.2940 0.9222 0.7027; 0.8043 0.4105 0.6604; 0.1920 0.5864 0.6600; 0.1613 0.1651 0.6585; 0.8388 0.8358 0.6583; 0.7069 0.0888 0.6190; 0.2925 0.9130 0.6188; 0.6692 0.6581 0.6177; 0.3296 0.3418 0.6171; 0.7892 0.4090 0.5775; 0.2082 0.5920 0.5772; 0.8443 0.8427 0.5767; 0.1536 0.1581 0.5766; 0.7014 0.0917 0.5361; 0.2964 0.9091 0.5360; 0.6571 0.6591 0.5358; 0.3413 0.3417 0.5355; 0.7940 0.4096 0.4951; 0.2040 0.5912 0.4949; 0.8439 0.8416 0.4948; 0.1539 0.1591 0.4947; 0.6549 0.6593 0.4538; 0.2944 0.9097 0.4538; 0.7038 0.0910 0.4538; 0.3435 0.3413 0.4537; 0.7949 0.4090 0.4129; 0.8418 0.8417 0.4128; 0.2031 0.5916 0.4128; 0.1572 0.1586 0.4124; 0.2956 0.9051 0.3720; 0.7032 0.0949 0.3719; 0.6566 0.6581 0.3718; 0.3416 0.3424 0.3717; 0.2016 0.5908 0.3304; 0.8444 0.8394 0.3303; 0.7943 0.4103 0.3303; 0.1543 0.1616 0.3293; 0.6421 0.6682 0.2891; 0.3543 0.3346 0.2884"}}, "notes_on_the_results": {"doubts": ["The bare film that its change counts from lies on another cut of the crystal, so that change includes rearranging the film from one cut to the other.", "Some of its molecules are on no cation, and can turn at little cost, so its levels and the vacuum's step are those of just one of many nearly tied arrangements."]}, "run_times": ["a crystal's r²SCAN+rVV10 relaxation in VASP, with steps from PET-MAD (10 atoms): 616 s on 16 vCPUs (AMD EPYC).", "a search of the faces with the learned potential PET-MAD, 12 runs (100 to 160 atoms): 266 to 2,655 s each on 16 vCPUs (AMD EPYC, Intel Xeon).", "a film's r²SCAN+rVV10 relaxation in VASP, with steps from PET-MAD, 21 runs (100 to 160 atoms): 1,239 to 4,477 s each on 32 vCPUs (AMD EPYC, Intel Xeon).", "relaxations with the learned potential PET-MAD, 6 runs (100 to 160 atoms): 37 to 132 s each on 8 vCPUs (AMD EPYC, Intel Xeon).", "a film's single points in VASP, in r²SCAN+rVV10, r²SCAN, PBEsol and the LDA, with Bader's charges by critic2, 2 runs (100 to 160 atoms): 3,242 to 5,273 s each on 32 vCPUs (AMD EPYC, Intel Xeon).", "a crystal's single points in VASP, in r²SCAN+rVV10, r²SCAN, PBEsol and the LDA, with Bader's charges by critic2 (10 atoms): 716 s on 8 vCPUs (AMD EPYC).", "a crystal's single points in VASP, in r²SCAN+rVV10, r²SCAN, PBEsol and the LDA, with Bader's charges by critic2 (10 atoms): 281 s on 16 vCPUs (Intel Xeon).", "a molecule's r²SCAN+rVV10 relaxation in VASP, and its single points in the other functionals (3 atoms): 457 s on 16 vCPUs (AMD EPYC).", "a crystal's one-shot HSE06 single point in VASP, after one in r²SCAN+rVV10, 2 runs (10 atoms): 464 to 1,780 s each on 16 vCPUs (AMD EPYC)."]}